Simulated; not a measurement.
{"formula": "K2F13", "space_group": "P-1", "property": "electric field gradients and quadrupole couplings", "method": {"name": "r²SCAN", "program": "dft", "known_error": "In our tests on 74 crystals, none a known magnet or with a U, 83 quadrupole couplings lay typically 10% from the measured ones, but small ones can be far off, and in four salts with nearly degenerate d orbitals Fe's Mössbauer splittings were mostly 1.6 to 3 times too large."}, "notes": ["The gradients are for atoms at rest. Vzz is the tensor's principal value of largest size. A coupling is the size of eQVzz/h, for the isotope's tabulated quadrupole moment Q (Stone, IAEA, INDC(NDS)-0833, 2021). A site's number counts its element's sites in the structure's order.", "The gradients are those of the magnetic state, whose order, uneven filling of the orbitals or slight distortion can give a site a gradient or an asymmetry that the structure's symmetry forbids. Where it makes a site's atoms differ, the largest is given. An NQR line leaves out the hyperfine field of that order, which would split it.", "The remaining notes are on the crystal's structure and ground state.", "DFT overbinds the F₃⁻ ion. In our test of the free ion, F⁻ and F₂ bind by 1.03 eV in CCSD(T), but by 1.76 in r²SCAN and 1.24 in HSE06. So a crystal that holds it can seem more stable than it is, by about that difference for each ion. In our tests on three salts of Br₃⁻ and I₃⁻, which are measured from the solid halogens, r²SCAN and HSE06 differed by under 0.1 eV, against 0.6 to 0.7 for those of F₃⁻.", "Where the moments lie on non-metals, the gap in r²SCAN can be far narrower than a hybrid functional's.", "r²SCAN can choose the wrong magnetic order, or give one to a crystal that really has none."], "caution": "Some of these results are doubtful; see the notes after them.", "values": {"sites": {"K": {"Vzz_1e21_V_per_m2": 2.58, "asymmetry": 0.92, "Vzz_axis": "at 82° to its shortest bond (to F)", "isotope": "39K", "quadrupole_coupling_size_MHz": 3.76, "highest_NQR_line_MHz": 2.13}, "F1": {"Vzz_1e21_V_per_m2": 54.7, "asymmetry": 0.03}, "F2": {"Vzz_1e21_V_per_m2": 24.5, "asymmetry": 0.17}, "F3": {"Vzz_1e21_V_per_m2": 61.8, "asymmetry": 0.02}, "F4": {"Vzz_1e21_V_per_m2": 61.0, "asymmetry": 0.01}, "F5": {"Vzz_1e21_V_per_m2": 59.5, "asymmetry": 0.01}, "F6": {"Vzz_1e21_V_per_m2": 31.8, "asymmetry": 0.05}, "F7": {"Vzz_1e21_V_per_m2": 61.7, "asymmetry": 0.02}}}, "structure": {"cell": {"a": 4.652, "b": 6.354, "c": 8.203, "alpha": 83.25, "beta": 89.2, "gamma": 94.51}, "sites": [["K", "2i", 0.341, 0.9659, 0.2594], ["F", "1a", 0, 0, 0], ["F", "2i", 0.1544, 0.9633, 0.5753], ["F", "2i", 0.1543, 0.4482, 0.2313], ["F", "2i", 0.2284, 0.3154, 0.5904], ["F", "2i", 0.2577, 0.5414, 0.5895], ["F", "2i", 0.2626, 0.8352, 0.9633], ["F", "2i", 0.3849, 0.4063, 0.1303]], "relaxed_in": "r²SCAN", "starting_structure": "a calculated one from the Alexandria database"}, "ground_state": {"method": "r²SCAN", "program": "dft", "energy_above_hull_meV_per_atom": 50, "magnetic_order": "ferromagnetic", "kind_of_order_is_decided_in_this_method": false}, "notes_on_the_results": {"notes": ["Where the asymmetry is near 1, Vzz's sign and axis say little.", "The remaining notes are on the crystal's structure and ground state.", "The crystal's relaxation moved far from the starting structure.", "Another structure of this formula, one from Alexandria in space group P-1 too but with its atoms arranged differently, lies 5 meV per atom below the crystal.", "The magnetic order is undecided, since the lowest states are too close to rank with confidence."]}, "run_times": {"this_property": ["r²SCAN single point with electric field gradients (15 atoms, 168 k-points, spin-polarised): 24 s on 16 vCPUs (Intel Xeon)."]}}